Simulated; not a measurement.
{"formula": "Na2Np2VS6", "space_group": "C2/m", "property": "refractive index and optical absorption", "method": {"name": "r²SCAN by independent particles, moved to HSE06's gap, without excitons, local fields, phonons or spin–orbit coupling", "program": "dft", "known_error": "We have no test on magnets, and in our tests on 54 other crystals with direct gaps over 1.2 eV, it missed the refractive index measured below the gap by 3% on average."}, "notes": ["Spin–orbit coupling, which is left out, splits a partly filled f shell, and may change the gap and this spectrum markedly.", "HSE06 can open a false gap in a magnetic chalcogenide, pnictide or intermetallic compound of V, Cr, Fe, Co or Ni that is really a metal, or make a real gap far too wide: in one of our tests three times the measured one.", "The onsets share the error of HSE06's gap. We have no test on such magnets, and in our tests on four magnetic dioxides of actinides HSE06 missed the measured gap by 0.3 eV on average.", "Coordinates of k are in the reciprocal axes of the conventional cell.", "The remaining notes are on the crystal's structure and ground state.", "A partly filled 5f shell has several states in r²SCAN, and a calculation can end in one that is up to 0.1 eV per atom above the lowest, with another gap and another ranking of the magnetic orders.", "The ground state's moments on neptunium are the spins alone, without the orbital moments that spin–orbit coupling brings. The real moments on neptunium, and their order, may be quite different, or they may vanish.", "r²SCAN puts the filled 5f levels of neptunium too high and the empty ones too low, so the real gap may be much wider than r²SCAN's.", "r²SCAN can choose the wrong magnetic order, or give one to a crystal that really has none."], "caution": "Some of these results are doubtful; see the notes after them.", "structure": {"cell": {"a": 6.717, "b": 11.511, "c": 7.052, "beta": 108.23}, "sites": [["Na", "4g", 0, 0.1668, 0], ["Np", "4h", 0, 0.3344, 0.5], ["V", "2c", 0, 0, 0.5], ["S", "4i", 0.2387, 0, 0.2839], ["S", "8j", 0.2301, 0.1605, 0.7178]], "relaxed_in": "r²SCAN", "starting_structure": "a calculated one from the Alexandria database"}, "values": {"refractive_index_at_long_wavelengths": 2.55, "electronic_permittivity": 6.5, "refractive_index_at_589_nm": 3.06, "refractive_index_at_589_nm_by_polarisation": {"perpendicular to the ab plane": 2.21, "along a": 3.37, "along b": 3.45}, "birefringence_at_long_wavelengths": 0.551, "birefringence_at_589_nm": 1.234, "abbe_number": null, "onset_of_direct_absorption_at_1_per_μm_eV": 1.51, "onset_above_band_gap_eV": 0.07, "onset_of_direct_absorption_at_10_per_μm_eV": 2.05, "direct_absorption_at_589_nm_per_μm": 10, "efficiency_of_an_ideal_solar_cell_0.5_μm_thick_by_direct_absorption_percent": 30.2}, "ground_state": {"method": "r²SCAN", "program": "dft", "energy_above_hull_meV_per_atom": 50, "magnetic_order": "ferromagnetic", "kind_of_order_is_decided_in_this_method": false}, "notes_on_the_results": {"notes": ["Every transition is moved up by 1.07 eV, which makes the least direct gap 1.48 eV, as in HSE06. The band gap in HSE06 is 1.44 eV, and without phonons nothing is absorbed between the two.", "The transition across r²SCAN's least direct gap, at the zone-boundary point k = (0, 0, 0.5), is forbidden or nearly so: its Kane energy 2|p|²/m is under 0.01 eV. No transition at that point up to 3.0 eV higher has a mean Kane energy of 1 eV.", "Some polarisation reaches 1 per μm at 1.50 eV, and at 1.92 eV all of them do, a spread of 0.42 eV. The first polarisation lies along b and the last perpendicular to the ab plane, 90° apart.", "Up to 8 eV, the mean ε₂, smoothed by 0.1 eV, has peaks of 6.8 at 2.3 eV and 6.1 at 5.8 eV.", "Light of 589 nm lies above the direct gap, so the index there is the real part of a complex one, which we haven't tested and which can change fast with the wavelength. The mean index doesn't rise from 656 nm to 486, where it is 2.83 and 1.84, so it has no Abbe number.", "Sunlight (AM1.5G) offers 31.3 mA/cm² above the band gap of 1.44 eV, of which a film 500 nm thick on a mirror, with no reflection at its front, absorbs 28.8. With only the radiative loss of a perfect absorber with that gap, a film's efficiency would be 30.2%. That is as uncertain as the absorption near the edge.", "The shift exceeds the gap that it corrects, so the strength of the absorption near the edge is uncertain. Where that absorption is strong, the index is uncertain too, even at long wavelengths. In a magnet one shift for all transitions is crude, and those within an ion's own shell, which colour many such crystals, are missing. With Np, spin–orbit coupling could lower the edge by anything from almost nothing to about 1.2 eV, and no value from this spectrum is corrected for that. If p, d or f levels of Np form a band edge, spin–orbit coupling mixes them, which can brighten a weak or forbidden transition, though not one that parity forbids, and can shrink the spread between polarisations. r²SCAN misplaces the f levels of Np, so the transitions from or to them are unreliable.", "The remaining notes are on the crystal's structure and ground state.", "The magnetic order is undecided, since the lowest states are too close to rank with confidence."]}, "run_times": {"this_property": ["HSE06 single point with band energies, 2 runs (11 atoms, 30 k-points, bands at 4 k-points, spin-polarised): 2.5 to 5.6 min each on 16 vCPUs.", "PBEsol+U single point, 7 runs (11 atoms, 12 k-points, spin-polarised): 14 s to 2.7 min each on 4 vCPUs (Intel Xeon), summing to 8.4 min.", "PBEsol+U search for the lowest filling of the orbitals (11 atoms, 12 k-points, spin-polarised, light settings): 5.4 min on 4 vCPUs (Intel Xeon).", "r²SCAN single point with independent-particle optics, 2 runs (11 atoms, 192 k-points, spin-polarised): 2.0 min (1 k-point for the optics, 44 empty bands) and 11 min (78 empty bands, k·p interpolation between the k-points) on 16 vCPUs (Intel Xeon).", "Together these used 6.6 vCPU-hours."]}}